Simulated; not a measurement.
{"formula": "ZnGa2O4", "space_group": "Fd-3m", "property": "the bulk modulus, at the volume where the RPA's energy is least", "method": {"name": "the RPA on the bulk modulus, starting from the crystal as relaxed in r²SCAN", "program": "VASP 6.6.1; our DFT code", "by_quantity": ["bulk modulus: RPA"], "in_general": "Exact exchange plus correlation in the random-phase approximation (RPA), on r²SCAN's orbitals, at five volumes, without vibrations. The ground state's own method gives the curve's shape. Against measurements listed by Goldzak et al. (2022) and Levämäki et al. (2014), it missed on average by 2% for seven simple insulators, 4% for ten nonmagnetic transition metals and 7% for five soft metals. r²SCAN missed by 3, 8 and 6%. VASP gives the exchange and correlation energies, or our DFT code for a soft metal, and in a check the other repeats them. Our own scripts choose the cells, combine and extrapolate the runs, and fit the curve.", "caveats": ["The error is judged from the energies' scatter and their changes with the settings, and from the error of the volume, on which a modulus depends steeply. It leaves out the RPA's own error."]}, "notes": ["The error is judged from the energies' scatter and their changes with the settings, and from the error of the volume, on which a modulus depends steeply. It leaves out the RPA's own error. The calculations went as far as 27 k-points."], "structure": {"origin_choice": 2, "cell": {"a": 8.328}, "sites": [["Zn", "8a", 0.125, 0.125, 0.125], ["Ga", "16d", 0.5, 0.5, 0.5], ["O", "32e", 0.2616, 0.2616, 0.2616]], "relaxed_in": "r²SCAN", "starting_structure": "a calculated one from the Materials Project"}, "values": {"bulk_modulus_by_the_RPA_in_GPa": 193}, "notes_on_the_results": {"notes": ["VASP calculated the energy by the RPA, with exact exchange, on r²SCAN's orbitals, at 8.44, 9.33, 10.31, 11.40 and 12.60 Å³ per atom. At each volume, r²SCAN relaxed the atoms.", "Bulk modulus by the RPA: 193 ± 10 GPa, at zero pressure and without vibrations. That is at 10.40 Å³ per atom, where its energy is least.", "From the same cells r²SCAN gives 198 GPa, at its own 10.31 Å³ per atom. The two methods' own moduli differ by no more than the error, so this doesn't settle which is the larger.", "At those volumes the RPA's energy lies 318, 76, 0, 39 and 194 meV per atom above the lowest of them, and r²SCAN's figures are 300, 69, 0, 59 and 216.", "r²SCAN's curve is scaled and tilted to fit the RPA's energies, which scatter about it by 5.0 meV per atom. The symmetry is kept, so nothing here tests whether the crystal is stable."], "on_the_method": {"uncertainty_of_the_calculation": {"bulk modulus": "10 GPa"}}}, "run_times": {"this_calculation": ["Our DFT code, r²SCAN relaxation in a fixed cell, 3 runs (14 atoms, 7×7×7 k-mesh): from 3 s (1 step) to 20 s (3 steps) on 16 vCPUs (Intel Xeon), summing to 37 s.", "Our DFT code, r²SCAN relaxation in a fixed cell, 2 runs (14 atoms, 7×7×7 k-mesh): 13 s (4 steps) and 16 s (3 steps) on 4 vCPUs."]}}